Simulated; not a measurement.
{"formula": "Cs2PuCl6", "space_group": "Fm-3m", "property": "effective masses", "method": {"name": "r²SCAN+rVV10 without spin–orbit coupling or phonons, as the bare bands' conductivity masses, averaged over each edge's carriers at 300 K", "program": "The DFT code and BoltzTraP2 26.3.1"}, "notes": ["The distance to the next band is the least at one k-point, among the states within 0.1 eV of the edge.", "The masses are averaged over magnetic domains.", "The moments are held in their order, which a real crystal may have lost at 300 K. Another order, even of nearly the same energy, can halve or double a heavy mass.", "Values are capped at 50 mₑ. A heavier mass is only rough, and the interpolation's noise can make it far too light.", "In reality an actinide's 5f bands are much changed by spin–orbit coupling and by correlation, which are left out, so the figures for any edge that is made of them are only a rough guide.", "The remaining notes are on the crystal's structure and ground state.", "A partly filled 5f shell has several states in r²SCAN, and a calculation can end in one that is up to 0.1 eV per atom above the lowest, with another gap and another ranking of the magnetic orders.", "r²SCAN puts the filled 5f levels of plutonium too high and the empty ones too low, so the real gap may be much wider than r²SCAN's, as it was by 1.5 to 2 eV in our tests of three dioxides.", "r²SCAN+rVV10 can choose the wrong magnetic order, or give one to a crystal that really has none."], "caution": "Some of these results are doubtful; see the notes after them.", "values": {"electron_mass_mₑ": 9.0, "electron_density_of_states_mass_mₑ": 12, "effective_density_of_conduction_states_at_300_K_per_cm3": 9.8e+20, "distance_to_the_next_conduction_band_of_its_spin_eV": 0.0, "hole_mass_mₑ": "over 50", "hole_density_of_states_mass_mₑ": 25, "effective_density_of_valence_states_at_300_K_per_cm3": 3.2e+21, "distance_to_the_next_valence_band_of_its_spin_eV": 0.17}, "structure": {"cell": {"a": 10.457}, "sites": [["Cs", "8c", 0.25, 0.25, 0.25], ["Pu", "4a", 0, 0, 0], ["Cl", "24e", 0.2475, 0, 0]], "relaxed_in": "r²SCAN+rVV10", "starting_structure": "a calculated one from the Alexandria database"}, "ground_state": {"method": "r²SCAN+rVV10", "program": "dft", "energy_above_hull_meV_per_atom": 25, "magnetic_order": "antiferromagnetic"}, "notes_on_the_results": {"notes": ["Holes: 3000 mₑ in all directions. Their density-of-states mass, with all bands and valleys, is 25.2 mₑ. At the edge's own wavevector, the next band of its spin lies 0.24 eV lower. Among the states within 0.1 eV of the edge, that vertical distance falls to about 0.17 eV.", "HSE06 puts a band edge in another valley, so the masses may differ from these.", "The gap of these bands, 0.87 eV, is well under HSE06's, 3.15, so their edges may be other states than the real ones, or have other shapes.", "The magnetic cell is twice as large as the crystal's primitive cell. That folds the bands, so the next band can be the same one, brought from another wavevector.", "The remaining notes are on the crystal's structure and ground state.", "The crystal lies 25 meV per atom above another structure of this formula, a measured one (COD 2310852) in space group P-3m1.", "The ground state's moments on plutonium are the spins alone, without the orbital moments that spin–orbit coupling brings. The real moments on plutonium, and their order, may be quite different, or they may vanish.", "In its magnetic order, a distortion strains the crystal by up to 0.2% and shifts atoms by up to 0.01 Å, which is averaged out in the structure that is given."], "on_the_method": {"known_error": "We have no test on magnets or on bands as narrow as its electrons' and holes', whose masses depend strongly on the functional, and whose real carriers often hop as small polarons."}}, "run_times": {"this_property": ["r²SCAN+rVV10 single point with band energies, 6 runs (18 atoms, 64 k-points, spin-polarised): from 37 s (bands at 1 k-point) to 2.5 min (bands at 320 k-points) on 16 vCPUs, summing to 8.0 min.", "BoltzTraP2, band interpolation and Boltzmann transport (18 atoms, 10 bands, 108 irreducible k-points): 3 s on 4 vCPUs (Intel Xeon).", "Together these used 2.1 vCPU-hours."]}}